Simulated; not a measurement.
{"formula": "MnCo4Sn6", "space_group": "Cm", "property": "Mössbauer parameters", "of": {"nucleus": "119Sn"}, "method": {"name": "r²SCAN", "program": "dft", "known_error": "In our tests its isomer shifts missed 27 measured ones by 0.12 mm/s on average, and its splittings were typically a quarter off, and too large for tin(II)."}, "notes": ["The parameters are for atoms at rest. Velocities are for the γ ray of 23.87 keV. The splitting has the sign of eQVzz, for the excited level's tabulated quadrupole moment Q of −132 mb (Stone, IAEA, INDC(NDS)-0833, 2021). A site's number counts its element's sites in the structure's order.", "The hyperfine field rests on the calculated magnetic order, leaves out its orbital and dipolar parts, and isn't given as a value. At Sb in Pd₂MnSb it was 15% too large (Phys. Rev. C 13, OSTI 7362589).", "The isomer shift is against CaSnO₃ or SnO₂, from the density at the nucleus by a straight line that is fitted to the measured shifts of 27 sites. How well it ranks similar crystals hasn't been tested.", "Spin–orbit coupling is left out, which can move the gradients at and beside Sn. In our tests it moved some heavy elements' by next to nothing, and Bi's in Bi₂Se₃ by over half.", "The gradients are those of the magnetic state, whose order, uneven filling of the orbitals or slight distortion can give a site a gradient or an asymmetry that the structure's symmetry forbids.", "Where the asymmetry is near 1, the signs and Vzz's axis say little.", "The remaining notes are on the crystal's structure and ground state.", "r²SCAN puts the magnetic metals Cr, Fe and Co too low in energy beside many of their compounds, so one that has been made can seem unstable, most of all where that element is among its competing phases. r²SCAN puts grey tin, the reference for Sn, about 0.1 eV per atom too far below white tin, the metal (against the real difference in Mehl et al., arXiv:2010.07168). So a metal's formation energy can be about 0.1 eV too high for each Sn atom, as our fit to measured intermetallics also finds, with a wide scatter. That changes its energy above the hull only where elemental Sn is a competing phase.", "r²SCAN can give a metal moments that are too large, or that the real one lacks, and can choose the wrong order."], "caution": "The crystal's structure or ground state is in some doubt; see the notes after the results.", "structure": {"cell": {"a": 9.311, "b": 9.24, "c": 6.584, "beta": 134.96}, "sites": [["Mn", "2a", 0, 0, 0], ["Co", "2a", 0.2175, 0, 0.854], ["Co", "2a", 0.558, 0, 0.845], ["Co", "4b", 0.0366, 0.3264, 0.1372], ["Sn", "2a", 0.5206, 0, 0.433], ["Sn", "2a", 0.8451, 0, 0.4244], ["Sn", "4b", 0.2176, 0.2544, 0.9938], ["Sn", "4b", 0.2456, 0.1656, 0.5608]], "relaxed_in": "r²SCAN", "starting_structure": "a calculated one from the Alexandria database"}, "values": {"sites": {"Sn1": {"isomer_shift_mm_per_s": 1.97, "quadrupole_splitting_mm_per_s": 2.09, "Vzz_1e21_V_per_m2": -25.2, "asymmetry": 0.05, "Vzz_axis": "towards a neighbouring Co", "contact_hyperfine_field_T": null}, "Sn2": {"isomer_shift_mm_per_s": 1.91, "quadrupole_splitting_mm_per_s": 1.96, "Vzz_1e21_V_per_m2": -23.6, "asymmetry": 0.06, "Vzz_axis": "towards a neighbouring Co", "contact_hyperfine_field_T": null}, "Sn3": {"isomer_shift_mm_per_s": 1.88, "quadrupole_splitting_mm_per_s": 2.33, "Vzz_1e21_V_per_m2": -24.7, "asymmetry": 0.95, "Vzz_axis": "at 29° to its shortest bond (to Co)", "contact_hyperfine_field_T": null}, "Sn4": {"isomer_shift_mm_per_s": 1.93, "quadrupole_splitting_mm_per_s": 2.06, "Vzz_1e21_V_per_m2": -24.8, "asymmetry": 0.12, "Vzz_axis": "towards a neighbouring Co", "contact_hyperfine_field_T": null}}, "mean_isomer_shift_mm_per_s": 1.92}, "ground_state": {"method": "r²SCAN", "program": "dft", "energy_above_hull_meV_per_atom": 124, "magnetic_order": "antiferromagnetic", "kind_of_order_is_decided_in_this_method": false}, "notes_on_the_results": {"notes": ["At Sn1 the calculation gives a contact hyperfine field of size 14.9 T.", "At Sn2 the calculation gives a contact hyperfine field of size 9.8 T.", "At Sn3 the calculation gives a contact hyperfine field of size 0.4 T.", "At Sn4 the calculation gives a contact hyperfine field of size 4.3 T.", "By Löwdin's projections, Sn1's valence shell holds 1.50 s and 2.75 p electrons, of which the p orbital along the axis of Vzz holds 1.08 electrons, and the two across it 0.83 each on average; Sn3's valence shell holds 1.46 s and 2.77 p electrons, of which the p orbital along the axis of Vzz holds 1.03 electrons, and the two across it 0.87 each on average; Sn4's valence shell holds 1.48 s and 2.77 p electrons, of which the p orbital along the axis of Vzz holds 1.08 electrons, and the two across it 0.84 each on average. These counts move charge from anions to cations, so they compare only between sites with like neighbours, and to about 0.03 electron. In our tests such counts followed large changes of a gradient, but not always those of about 10%. In a few test crystals an s electron was worth about +3.6 mm/s of shift, and a p electron −0.4.", "The remaining notes are on the crystal's structure and ground state.", "The magnetic order is undecided, since the lowest states are too close to rank with confidence."]}, "run_times": {"this_property": ["r²SCAN single point with electric field gradients, 2 runs (22 atoms, spin-polarised): 3.4 min (216 k-points) and 5.9 min (480 k-points) on 16 vCPUs (AMD EPYC).", "r²SCAN single point (22 atoms, 216 k-points, spin-polarised): 3.9 min on 16 vCPUs (AMD EPYC).", "Together these used 3.5 vCPU-hours."]}}